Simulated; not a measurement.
{"formula": "SrCr2P2", "space_group": "I4/mmm", "property": "phonon spectrum", "method": {"name": "harmonic phonons by finite displacements in r²SCAN", "program": "The DFT code for the forces and phonopy 4.13 for the interpolation, with our own scripts for the force constants and sums", "known_error": "In our tests on crystals that r²SCAN makes magnetic metals, the highest optical frequency at Γ, without any longitudinal shift, was typically 4% from the measured one and at worst 19% (12 crystals), but it gave a stable ferromagnet (hcp Co) a large imaginary mode in two programs."}, "notes": ["The force constants are from frozen waves at 10 distinct wavevectors, on a superlattice that is at least 11 Å across.", "The electrons are smeared by 0.15 eV, which weakens any anomaly that comes from the Fermi surface.", "The sums over the modes are given whether or not the crystal survives to each temperature, and leave out anharmonicity, thermal expansion, the electrons' part and the spins' part.", "The k-points can move a metal's low modes far: in our tests a denser mesh raised one by half in one metal, and made a large imaginary one real in another.", "An instability that the Fermi surface causes between the calculated wavevectors could be missed, as could a weak one to a uniform strain.", "The Debye temperature is that of a Debye spectrum with the same mean frequency, and can lie far from the usual one, which rests on the sound waves.", "The dispersion's lines are in the reciprocal axes of the conventional cell, and run from Γ up to the wave that doubles the primitive cell. A point with * is interpolated, which is least sure for the lowest branches, and can make a real mode imaginary.", "Wavevectors q are in the reciprocal axes of the conventional cell.", "The remaining notes are on the crystal's structure and ground state.", "r²SCAN can give a metal moments that are too large, or that the real one lacks, and can choose the wrong order.", "r²SCAN's large moments on Cr made several metals' volumes over 5% too large in our tests."], "structure": {"cell": {"a": 3.957, "c": 12.054}, "sites": [["Sr", "2a", 0, 0, 0], ["Cr", "4d", 0, 0.5, 0.25], ["P", "4e", 0, 0, 0.3611]], "relaxed_in": "r²SCAN", "starting_structure": "a calculated one, made by putting other elements into a structure from the Materials Project or the Crystallography Open Database and relaxing it with the learned potential PET-OMat"}, "values": {"has_imaginary_modes": false, "highest_frequency_cm-1": 358, "optical_frequencies_at_gamma_cm-1": [105, 105, 139, 176, 176, 236, 284, 320, 347, 347, 349, 349], "frequencies_at_zone_boundary_cm-1": {"q = (0, 0, 1)": [66, 66, 81, 81, 106, 111, 173, 173, 220, 232, 344, 344, 356, 356, 357], "q = (1/2, 0, 1/2)": [82, 103, 107, 116, 132, 135, 146, 194, 201, 294, 300, 336, 344, 345, 345], "q = (1/2, 1/2, 0)": [100, 118, 119, 136, 145, 146, 154, 210, 212, 269, 280, 328, 335, 339, 347]}, "dispersion_cm-1": {"(ζ, 0, 0)": {"ζ = 0": [0, 0, 0, 105, 105, 139, 176, 176, 236, 284, 320, 347, 347, 349, 349], "ζ = 1/4*": [57, 61, 104, 108, 117, 130, 164, 183, 224, 279, 321, 335, 344, 346, 349], "ζ = 1/2": [82, 104, 106, 114, 132, 135, 147, 192, 202, 292, 304, 333, 343, 345, 347], "ζ = 3/4*": [82, 83, 86, 89, 121, 130, 162, 185, 218, 236, 330, 343, 348, 351, 354], "ζ = 1": [66, 66, 81, 81, 106, 111, 173, 173, 220, 232, 344, 344, 356, 356, 357]}, "(ζ, ζ, 0)": {"ζ = 0": [0, 0, 0, 105, 105, 139, 176, 176, 236, 284, 320, 347, 347, 349, 349], "ζ = 1/8*": [44, 48, 73, 108, 110, 134, 174, 177, 230, 278, 320, 338, 347, 348, 350], "ζ = 1/4": [81, 92, 107, 119, 123, 137, 167, 186, 216, 269, 315, 320, 341, 349, 349], "ζ = 3/8*": [103, 114, 115, 118, 138, 154, 158, 202, 208, 268, 292, 324, 337, 344, 348], "ζ = 1/2": [100, 118, 119, 136, 145, 146, 154, 210, 212, 269, 280, 328, 335, 339, 347]}, "(0, 0, ζ)": {"ζ = 0": [0, 0, 0, 105, 105, 139, 176, 176, 236, 284, 320, 347, 347, 349, 349], "ζ = 1/4*": [20, 20, 31, 103, 103, 137, 175, 175, 235, 270, 330, 346, 346, 351, 351], "ζ = 1/2": [39, 39, 60, 97, 97, 133, 174, 174, 234, 247, 344, 345, 345, 353, 353], "ζ = 3/4*": [56, 56, 86, 88, 88, 124, 174, 174, 228, 233, 345, 345, 354, 355, 355], "ζ = 1": [66, 66, 81, 81, 106, 111, 173, 173, 220, 232, 344, 344, 356, 356, 357]}}, "density_of_states": {"bin_width_cm-1": 20, "percent_of_modes": [0, 0, 1, 3, 8, 14, 10, 6, 5, 5, 6, 2, 1, 4, 3, 2, 10, 19]}, "mean_frequency_cm-1": 211, "mean_frequency_by_element_cm-1": {"Sr": 104, "Cr": 210, "P": 265}, "debye_temperature_of_the_mean_frequency_K": 404, "widest_gap_cm-1": 0, "zero_point_energy_meV_per_atom": 39.2, "vibrational_free_energy_meV_per_atom": {"50 K": 39, "100 K": 36, "200 K": 21, "298 K": -5, "600 K": -124, "1000 K": -341}, "vibrational_entropy_J_per_K_mol_atoms": {"50 K": 2.4, "100 K": 8.8, "200 K": 20.5, "298 K": 29.1, "600 K": 45.6, "1000 K": 58.1}, "isochoric_heat_capacity_J_per_K_mol_atoms": {"50 K": 5.6, "100 K": 13.1, "200 K": 20.2, "298 K": 22.6, "600 K": 24.3, "1000 K": 24.7}, "isochoric_specific_heat_at_298_K_J_per_g_K": 0.445, "mean_on_site_force_constant_N_per_m": {"Sr": 59, "Cr": 160, "P": 143}, "rms_displacement_along_one_axis_at_298_K_Å": {"Sr": 0.097, "Cr": 0.084, "P": 0.088}, "rms_displacement_along_one_axis_at_0_K_Å": {"Sr": 0.044, "Cr": 0.044, "P": 0.05}, "rms_displacement_by_axis_at_298_K_Å": {"Sr": {"c": 0.096, "perpendicular to c": 0.098}, "Cr": {"c": 0.088, "perpendicular to c": 0.081}, "P": {"c": 0.095, "perpendicular to c": 0.084}}}, "ground_state": {"method": "r²SCAN", "program": "dft", "energy_above_hull_meV_per_atom": 0, "magnetic_order": "antiferromagnetic"}, "notes_on_the_results": {"notes": ["The zone's boundary is listed only where a wave doubles the cell. The softest mode there has 67% of its kinetic energy on Cr and 33% on P, and moves the atoms mostly perpendicular to c. Cr moves furthest.", "The spectrum has no gap wider than 6 cm⁻¹.", "The forces are those of its calculated antiferromagnetic order at 0 K."]}, "run_times": {"this_property": ["r²SCAN single point, 36 runs (spin-polarised): from 8 s (10 atoms, 512 k-points) to 5.0 min (40 atoms, 128 k-points) on 16 vCPUs, summing to 72 min.", "phonopy, phonon spectrum and thermal properties from given force constants (5 atoms): 2 s on 4 vCPUs (AMD EPYC).", "phonopy, phonon density of states from given force constants (5 atoms): 2 s on 4 vCPUs (AMD EPYC).", "phonopy, phonon dispersion from given force constants (5 atoms): 1 s on 4 vCPUs (AMD EPYC).", "Together these used 19 vCPU-hours."]}}